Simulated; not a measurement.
{"formula": "MgSO4", "space_group": "Cmcm", "property": "point defect", "of": {"defect": "O vacancy", "site": ["O", "8g", 0.2346, 0.4622, 0.25]}, "method": {"name": "HSE06 supercell at one k-point, with the atoms held where r²SCAN left them after a search in PBEsol, and corrected for its size", "program": "VASP 6.6.1, with our DFT code for the band gap and the permittivities, and pydefect 0.10.1 for the correction", "known_error": "Seven anion vacancies' levels were 0.5 eV from measured ones on average."}, "notes": ["The remaining notes are on the crystal's structure and ground state.", "The gap in r²SCAN is typically 20 to 30% too narrow, by our tests."], "caution": "Some of these results are doubtful; see the notes after them.", "structure": {"cell": {"a": 5.184, "b": 7.899, "c": 6.464}, "sites": [["Mg", "4a", 0, 0, 0], ["S", "4c", 0, 0.351, 0.25], ["O", "8f", 0, 0.2493, 0.0621], ["O", "8g", 0.2346, 0.4622, 0.25]], "relaxed_in": "r²SCAN", "starting_structure": "a measured one from the Crystallography Open Database"}, "values": {"host_band_gap_eV": 7.79, "stable_charges": [2, 1, 0], "further_charges_may_be_stable": true, "transition_levels": [{"charges": "+2/+1", "above_valence_band_eV": 0.59, "below_conduction_band_eV": 7.2}, {"charges": "+1/0", "above_valence_band_eV": 1.8, "below_conduction_band_eV": 5.99}]}, "ground_state": {"method": "r²SCAN", "program": "our DFT code", "energy_above_hull_meV_per_atom": 0, "magnetic_order": "none"}, "notes_on_the_results": {"notes": ["Charges from +2 to 0 were calculated, in a supercell of 96 atoms whose images lie 10.4 Å apart. There, at one mean-value k-point, away from Γ, VASP relaxed six defect structures with PBEsol, and then, with r²SCAN, the best at each charge that the defect held. A relaxation stops, often at its first step in the second functional, once it is predicted to gain under 4 meV more in the first or 8 meV in the second, and that gain is counted. One that runs out of steps may have up to 50 meV left. The size correction (after Kumagai and Oba) uses a static permittivity of 5.0 to 8.6 by axis. Of two sites it is on the one that is lowest at a charge of +2, by 0.21 eV in PBEsol. Its other charges were started only there, and on another site its levels may differ.", "VASP then ran HSE06 on three of the defect's structures and on the perfect cell, with the atoms held. Those are the states that were stable in r²SCAN or might become so, and the hybrid hasn't tested any other charge. The valence-band top is the perfect cell's highest level, moved by r²SCAN's step from its k-point to the true top, and the gap of 7.8 eV is HSE06's by our DFT code.", "As the Fermi level rises through the gap, the defect's charge seems to go from +2 to +1, then 0. (+2/+1) lies 0.59 eV above the valence-band top and 7.20 eV below the conduction-band bottom. (+1/0) lies 1.80 eV above the valence-band top and 5.99 eV below the conduction-band bottom. No negative state was found to be stable in the gap.", "Counting from the valence-band top, the study from r²SCAN's energies, in the same gap, has (+2/+1) at 0.62 eV; (+1/0) at 1.87 eV.", "At a charge of +2, its nearest S (at first 1.50 Å away) moves about 0.75 Å outwards. At a charge of +1, with one unpaired electron and 96% of the atoms' spin on one S and three O, its nearest S (at first 1.50 Å away) moves about 0.15 Å outwards. At a charge of 0, its nearest S (at first 1.50 Å away) moves about 0.15 Å inwards.", "At a charge of 0, HSE06 leaves a force of 0.9 eV/Å, net of any in the perfect cell, on an atom, so that state might gain up to some tenths of an eV by relaxing.", "No run was made at a negative charge, since the search stops where PBEsol shows no level of the defect's own for more electrons, so such a state isn't ruled out.", "The study in r²SCAN has these doubts, which the hybrid hasn't tested. A separate search, for the crystal's neutral vacancies, which our DFT code relaxed from a learned potential's guesses, found this defect lower, with a formation energy at the valence-band top of 0.70 eV at a charge of 0, though perhaps on another site. So a stable charge or a level may be missing or wrong here.", "In the study in r²SCAN, the last hole at a charge of +2 is bound hardly more deeply, if at all, than one that traps itself in the perfect crystal, which gains 0.91 eV with its self-interaction avoided. So it may belong or pass to the host, and that charge may not be stable. HSE06 often makes so wide a gap too narrow, by a few tenths of an eV or, in the widest, by over 2 eV, so levels may lie further from one edge or both than is given, and one just inside the true gap may be missed."]}, "run_times": {"this_property": ["Our DFT code, r²SCAN single point (12 atoms, 72 k-points): 6 s on 4 vCPUs (AMD EPYC).", "Our DFT code, HSE06 single point with band energies (12 atoms, 48 k-points, bands at 1 k-point): 16 s on 16 vCPUs (AMD EPYC).", "Our DFT code, r²SCAN single point with band energies (12 atoms, 180 k-points, bands at 4 k-points): 10 s on 4 vCPUs (AMD EPYC).", "Our DFT code, r²SCAN DFPT Γ-point phonons, permittivity and Born charges with their ground state (12 atoms, 72 k-points, further k-points of its own for the field's response): 17 s on 16 vCPUs (AMD EPYC).", "pydefect, finite-size charge corrections, 9 runs: 1 to 4 s each on 4 vCPUs, summing to 19 s.", "Its runs, timed or not, include those on the perfect crystal, and the semilocal search for the defect's structures."]}}